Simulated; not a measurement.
{"formula": "NpAs", "space_group": "Fm-3m", "property": "Bader charges", "method": {"name": "r²SCAN, with Bader's analysis of the density", "program": "our DFT code", "known_error": "In our tests on over 100 crystals, our DFT code's and VASP's mean charges of an element differed by 0.01 e in the median, and by about 0.3 e at most, in perchlorates, where our DFT code's match a calculation with all the electrons."}, "notes": ["A Bader charge is not an oxidation state: in a salt it's usually smaller, and in an alloy it also counts how the atoms share the space.", "Our own script averages the atoms' charges, and gives any maximum of the density on a bond between two like atoms of a non-metal or metalloid to those atoms.", "Electrons between the atoms, as in an electride, count as an atom's unless the density has a maximum there.", "The values leave out spin–orbit coupling.", "The remaining notes are on the crystal's structure and ground state.", "A partly filled 5f shell has several states in r²SCAN, and a calculation can end in one that is up to 0.1 eV per atom above the lowest, with another gap and another ranking of the magnetic orders. In our tests, r²SCAN's volumes for metals with moments on uranium, plutonium or americium ran from 6% too small to 15% too large.", "The ground state's moments on neptunium are the spins alone, without the orbital moments that spin–orbit coupling brings. The real moments on neptunium, and their order, may be quite different, and in many such metals they vanish.", "DFT can miss strong correlation in the 5f bands of neptunium, so the real states at the Fermi level may be quite different.", "r²SCAN can give a metal moments that are too large, or that the real one lacks, and can choose the wrong order."], "caution": "The crystal's structure or ground state is in some doubt; see the notes after the results.", "structure": {"cell": {"a": 5.942}, "sites": [["Np", "4a", 0, 0, 0], ["As", "4b", 0.5, 0.5, 0.5]], "relaxed_in": "r²SCAN", "starting_structure": "a measured one from the Crystallography Open Database"}, "values": {"mean_charges_e": {"Np": 1.59, "As": -1.59}, "mean_basin_volumes_Å3": {"Np": 22.4, "As": 30.1}}, "ground_state": {"method": "r²SCAN", "program": "our DFT code", "energy_above_hull_meV_per_atom": 0, "magnetic_order": "ferromagnetic", "kind_of_order_is_decided_in_this_method": false}, "notes_on_the_results": {"notes": ["The remaining notes are on the crystal's structure and ground state.", "Its volume ends 6% larger than in the measured structure from which it began, which is beyond the usual error.", "A distortion to a lower symmetry strains the crystal by up to 0.7%, which is averaged out in the structure that is given.", "Spin–orbit coupling takes the ground state's density of states at the Fermi level from 0.24 to 0.29 per eV per atom."]}, "run_times": {"this_property": ["Our DFT code, r²SCAN single point with Bader charges (8 atoms, 432 k-points, spin-polarised): 1.8 min on 4 vCPUs (AMD EPYC)."]}}